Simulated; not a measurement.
{"formula": "GdNiGe", "space_group": "Pnma", "property": "Bader charges", "method": {"name": "r²SCAN, with Bader's analysis of the density", "program": "our DFT code", "known_error": "In our tests on over 100 crystals, our DFT code's and VASP's mean charges of an element differed by 0.01 e in the median, and by about 0.3 e at most, in perchlorates, where our DFT code's match a calculation with all the electrons."}, "notes": ["A Bader charge is not an oxidation state: in a salt it's usually smaller, and in an alloy it also counts how the atoms share the space.", "Our own script averages the atoms' charges, and gives any maximum of the density on a bond between two like atoms of a non-metal or metalloid to those atoms.", "Electrons between the atoms, as in an electride, count as an atom's unless the density has a maximum there.", "The remaining notes are on the crystal's structure and ground state.", "r²SCAN can choose the wrong magnetic order in a metal."], "caution": "The crystal's structure or ground state is in some doubt; see the notes after the results.", "values": {"mean_charges_e": {"Gd": 1.5, "Ni": -0.61, "Ge": -0.89}, "mean_basin_volumes_Å3": {"Gd": 17.1, "Ni": 16.2, "Ge": 20.8}}, "structure": {"cell": {"a": 7.025, "b": 4.244, "c": 7.247}, "sites": [["Gd", "4c", 0.0097, 0.25, 0.206], ["Ni", "4c", 0.3088, 0.25, 0.9178], ["Ge", "4c", 0.1954, 0.25, 0.5886]], "relaxed_in": "r²SCAN", "starting_structure": "a calculated one from the Open Quantum Materials Database"}, "ground_state": {"method": "r²SCAN", "program": "our DFT code", "energy_above_hull_meV_per_atom": 0, "magnetic_order": "antiferromagnetic"}, "notes_on_the_results": {"notes": ["The remaining notes are on the crystal's structure and ground state.", "Learned potentials relaxed some other structures of this formula and put them higher, and DFT didn't calculate them, so one may still be lower."]}, "run_times": {"this_property": ["Our DFT code, r²SCAN single point with Bader charges (24 atoms, 216 k-points, spin-polarised): 2.8 min on 16 vCPUs (AMD EPYC)."]}}